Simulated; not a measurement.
{"formula": "SrAg2InS4", "space_group": "I-42m", "property": "optical response and colour of a metal", "method": {"name": "r²SCAN", "program": "dft", "known_error": "In our tests on 21 metals, its reflectance near 633 nm missed the measured one by 4 percentage points in the median, but by 19 to 28 in copper, TiN and AuAl₂, and in an earlier test by 38 in VN."}, "notes": ["The spectrum is that of independent particles, without local fields or spin–orbit coupling. The free electrons' damping isn't calculated, but taken as 0.1 eV. The transitions between bands are smeared by 0.1 eV, and their lifetimes, which would smooth peaks and dips, are left out.", "A reflectance is a flat surface's at normal incidence, and the colour is that of its mirror reflection in daylight. They and ε are means over polarisations. The film is free-standing and has that mean ε, and the sunlight is AM1.5G. The sphere is far smaller than the wavelength, and a value for a range is a mean over photon energy.", "r²SCAN puts the filled d bands of Ag too high, so any transitions from them begin too low, in a true metal by some tenths of an eV.", "The lowest plasmon is taken as the first energy at which ε₁ rises through zero with an ε₂ under 2, or under 5 if that zero is sharp. The strongest peak of energy loss can lie far higher."], "structure": {"cell": {"a": 6.953, "c": 7.612}, "sites": [["Ag", "4d", 0, 0.5, 0.25], ["Sr", "2a", 0, 0, 0], ["In", "2b", 0, 0, 0.5], ["S", "8i", 0.2036, 0.2036, 0.3059]], "relaxed_in": "r²SCAN", "starting_structure": "a calculated one from the Alexandria database"}, "values": {"unscreened_plasma_energy_of_free_electrons_eV": 2.52, "least_unscreened_plasma_energy_over_polarisations_eV": 0.52, "polarisation_of_plasmon_and_onset": "across c", "lowest_plasmon_eV": 1.14, "interband_onset_eV": 0.57, "width_of_clear_window_above_plasmon_eV": 0.0, "reflectance_percent": {"450 nm": 28, "550 nm": 22, "633 nm": 19, "650 nm": 19}, "permittivity_at_633_nm": {"ε1": 6.4, "ε2": 0.99}, "interband_ε2": {"0.5 eV": 0.36, "0.75 eV": 1.6, "1 eV": 1.2, "1.25 eV": 0.58, "1.5 eV": 0.97, "2 eV": 1.0, "3 eV": 3.9, "5 eV": 6.9}, "colour_CIELAB": {"L*": 54, "a*": -2, "b*": -7, "C*": 7}, "sunlight_absorbed_by_an_opaque_piece_percent": 76, "daylight_through_a_10_nm_film_percent": 75, "width_of_hyperbolic_range_eV": 0.66, "absorption_of_a_small_sphere_in_water_um2_per_um3": {"400 to 700 nm": 6.3, "700 to 1350 nm": 7.3}, "mean_interband_ε2_from_800_to_2500_nm": 1.0}, "ground_state": {"method": "r²SCAN", "program": "dft", "energy_above_hull_meV_per_atom": 22, "magnetic_order": "none"}, "notes_on_the_results": {"notes": ["The free electrons' plasma energy is 2.52 eV (3.1 across c and 0.5 along c). The plasmon is given for light polarised across c, where the crystal conducts best. With the transitions between bands, the lowest plasmon lies at 1.14 eV, where that polarisation's ε₁ rises through zero and ε₂, with the free electrons' part, is 1.7. By axis, the lowest plasmons are: 1.14 eV across c and none under 8 eV (a zero at 0.19 eV is too damped) along c.", "Up to 8 eV, the mean ε₂ of the transitions between bands has 5 peaks, of which the lowest in energy and the most prominent are 1.6 at 0.8 eV, 5.3 at 2.8 eV, 5.2 at 3.6 eV and 7.8 at 6.2 eV. For light polarised across c, the ε₂ of the transitions between bands first reaches 1 at 0.57 eV. It is over 1 at the plasmon, so no clear window, in which it would stay under 1, opens there.", "Between 0.5 and 5 eV, a small sphere of it in water absorbs with its most prominent peak at 0.96 eV, where its cross-section for each volume is 23 μm² per μm³ and ε is −2.8 + 2.8i for the polarisation that absorbs most. The sphere's plasmon needs ε₁ near −3.5 and a small ε₂.", "From 0.3 eV, the lowest energy that is looked at, to 0.96 eV the crystal is hyperbolic: ε₁ is negative for one polarisation and positive for another, and in both larger in size than ε₂. The loss matters least at 0.48 eV, where ε is −30 + 8.5i across c and 4.9 + 0.32i along c. Its upper end is set by the negative ε₁, and just beyond it ε is −2.6 + 2.7i across c."]}, "run_times": {"this_property": ["r²SCAN single point with independent-particle optics (8 atoms, 7×7×7 k-mesh, 100 bands, k·p interpolation between the k-points): 65 s on 4 vCPUs (AMD EPYC)."]}}